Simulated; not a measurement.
{"formula": "CuSn", "space_group": "P6_3/mmc", "property": "lattice thermal conductivity", "of": {"temperature_K": 600}, "method": {"name": "the phonons' Boltzmann equation with three-phonon, four-phonon and isotope scattering but none by electrons, and wave-like tunnelling between branches, on forces from r²SCAN", "program": "The DFT code, phono3py 4.13 and FourPhonon 1.3, with our own scripts for the force constants", "known_error": "In our tests near 300 K, some in PBEsol, crystals that were too anharmonic for this method or had imaginary modes came out at 0.3 to 4 times the measured value."}, "notes": ["In r²SCAN the crystal has no gap, or one of under 0.1 eV. Heat that electrons carry, which is most of a good metal's, is left out, and so is their scattering of phonons. In our test, InAs, InSb and black phosphorus, whose calculated gaps are under 0.1 eV, came within 13% of their measured conductivities. Cu, TiC and θ-TaN came within 15% of the lattice's part in published calculations that have that scattering, but W was 4 times as high. Al was about 2 to 3.5 times as high as published even without it.", "The supercells' electrons are smeared by 0.2 eV, which weakens any anomaly that comes from the Fermi surface.", "Wavevectors q are in the reciprocal axes of the conventional cell.", "The values leave out spin–orbit coupling.", "The remaining notes are on the crystal's structure and ground state.", "r²SCAN puts grey tin, the reference for Sn, about 0.1 eV per atom too far below white tin, the metal (against the real difference in Mehl et al., arXiv:2010.07168). So a metal's formation energy can be about 0.1 eV too high for each Sn atom, as our fit to measured intermetallics also finds, with a wide scatter. That changes its energy above the hull only where elemental Sn is a competing phase."], "caution": "Some of these results are doubtful; see the notes after them.", "values": {"conductivity_W_per_m_K": null}, "structure": {"cell": {"a": 4.135, "c": 5.021}, "sites": [["Cu", "2a", 0, 0, 0], ["Sn", "2c", "1/3", "2/3", 0.25]], "relaxed_in": "r²SCAN", "starting_structure": "a calculated one from the Materials Project"}, "ground_state": {"method": "r²SCAN", "program": "dft", "energy_above_hull_meV_per_atom": 11, "magnetic_order": "none"}, "notes_on_the_results": {"notes": ["The conductivity isn't settled at 600 K, since in displacements as large as thermal motion's the cubic forces are 33.9% of the harmonic ones, and we trust this perturbation theory only up to 30%. The fitted force constants give no imaginary phonon.", "The solution itself came to 2.07 W/(m K), as a mean over directions. That and the figures below may be far off, and count as no values. In our tests, crystals that were too anharmonic mostly came out at 0.4 to 0.9 times their measured conductivities, but CuI at 4 times. The force constants were fitted to the forces in 84 randomly displaced supercells, without the long-range forces of Born charges, which need a gap.", "By direction, the solution came to 1.94 W/(m K) in the plane of a and b, and 2.33 along c.", "The heat capacity is 2.21 MJ/(m³ K). In displacements as large as classical thermal motion's, the cubic forces are 34% of the harmonic ones. The strongest bonds set that figure, which says little of a loosely held atom. Over all the modes, most of which carry little heat, the phonons' widths are on average 5.8% of their frequencies. Four-phonon collisions make 21% of the scattering of those that carry the heat.", "Half of the heat is carried by phonons below 50 cm⁻¹, and nine tenths below 141, in a spectrum that reaches 237. Half is carried by free paths of over 9.1 nm, in modes that hold 1.9% of the heat capacity. Half is carried by phonons that are faster than 1.9 km/s, and half by those that live longer than 4.1 ps. These medians follow whichever modes still carry the heat, so more scattering can raise them.", "By frequency, in steps of 20 cm⁻¹ from zero, the shares of the heat are 12, 27, 23, 16, 9, 2, 2, 4 and 2%, with 4% above 180. By branch, counted from the lowest at each wavevector, the first 6 carry 32, 18, 31, 4, 2 and 1%, and the other 6 together 12%.", "These are the 8 modes with the largest shares of the heat on this mesh of 3,757 wavevectors, each with its number of equivalent wavevectors, its frequency, speed and lifetime, and their joint share: branch 3 at q = (1/17, 0, 0), ×6, 22 cm⁻¹, 4.0 km/s, 58 ps, 7.7%; branch 2 at q = (1/17, 0, 1/13), ×12, 16 cm⁻¹, 2.2 km/s, 70 ps, 4.7%; branch 1 at q = (1/17, 0, 0), ×6, 10 cm⁻¹, 1.8 km/s, 130 ps, 3.3%; branch 3 at q = (0, 0, 1/13), ×2, 20 cm⁻¹, 4.0 km/s, 68 ps, 3.0%; branch 3 at q = (1/17, 0, 1/13), ×12, 32 cm⁻¹, 4.2 km/s, 8.8 ps, 2.2%; branch 3 at q = (1/17, 1/17, 0), ×6, 38 cm⁻¹, 3.7 km/s, 17 ps, 1.5%; branch 3 at q = (2/17, 1/17, 1/13), ×24, 60 cm⁻¹, 3.4 km/s, 4.3 ps, 1.0%; branch 1 at q = (1/17, 0, 1/13), ×12, 16 cm⁻¹, 2.2 km/s, 15 ps, 1.0%. The modes nearest Γ also stand for the longer waves that the mesh misses, so their shares, and those of the lowest frequencies, depend on the mesh. The four-phonon rates are sampled at random, so the lifetime and share of a mode that is scattered mostly that way can be far off.", "It would be 28% higher without four-phonon scattering, the same with one isotope of each element, and 1% lower by relaxation times, which treat every collision as resisting the flow. Tunnelling between modes gives 6% of it, or 0.13 W/(m K), which is left out of the shares of the heat above. Tunnelling isn't calculated again for any figure in grains, with one isotope or without four-phonon scattering. Our own correction for the longest sound waves, which phono3py's mesh samples poorly, gives 9% of the conductivity. In grains of 100 nm, whose walls scatter every phonon, it is 1.63 W/(m K), or 79% as much.", "At 600 K its phonons are strongly damped. Heat then also shifts their frequencies, which is left out, and can change the value by a third or more.", "A separate calculation of its harmonic spectrum, by frozen waves, found no imaginary mode at its own wavevectors."]}, "run_times": {"this_property": ["Drawing of randomly displaced supercells: 1 s on 4 vCPUs (Intel Xeon).", "r²SCAN single point, 78 runs: from 12 s (20 atoms, 48 k-points) to 1.9 min (32 atoms, 80 k-points) on 16 vCPUs, summing to 41 min.", "r²SCAN single point, 10 runs (16 atoms): from 60 s to 81 s (both of those: 4×4×4 k-mesh) on 4 vCPUs (Intel Xeon), summing to 11 min.", "phono3py and FourPhonon, phonon Boltzmann transport with three-phonon scattering and randomly sampled four-phonon processes, after a fit of force constants to given forces (4 atoms, 3,757 three-phonon q-points): 2.7 min on 16 vCPUs (Intel Xeon).", "Together these used 12 vCPU-hours."]}}